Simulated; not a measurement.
{"formula": "CaGeAs", "space_group": "P4/nmm", "property": "orbital make-up of the electronic states", "method": {"name": "r²SCAN, with Löwdin's projections of the states", "program": "our DFT code", "known_error": "In our tests on 61 crystals, our DFT code and VASP agreed within 0.05 eV on a centre and 1 point on a share nine times in ten, but another choice of orbitals often changes a share by 10 to 60% of itself, and typically moves a centre by 0.1 eV, or by 0.3 for an early metal's d and 0.7 for a metal's p."}, "notes": ["Our DFT code projects the states on free atoms' orbitals, made orthogonal by Löwdin's method, and our own script averages over energy, so counts and shares are approximate.", "A shell's centre is the mean energy of the middle 80% of its filled states, over all its element's atoms, and its marks are the means around their 10% and 90% points. Its count includes its share of the bonds, so a formally empty shell has one too.", "Energies are from the Fermi level, and states are counted down to −17 eV. A shell may have gaps between its marks, so its centre is a mean and needn't be a level. Weight in a distant band can pull a mark far out, and the centre too.", "Densities of states are of both spins, and are converged to about 5%, except beside narrow peaks and in dips. Those at the Fermi level are averaged over about 0.1 eV, so beside a steep edge they take in its tail.", "The rest of the states lies in shells that aren't named, such as most elements' outer s, or in no orbital, as between the atoms. Most metals' empty p shells aren't projected on, so their neighbours' counts and shares take in part of that weight.", "The empty d shell of Ca is projected on for the shares, and not for the counts.", "The d shell of Ca is wide enough to take in part of the neighbours' states, so its weight at the Fermi level can be too high."], "values": {"filled_shells": {"Ge 4s": {"electrons_per_atom": 1.6, "centre_eV": -8.21, "lower_mark_eV": -11.6, "upper_mark_eV": -3.6}, "Ge 4p": {"electrons_per_atom": 2.6, "centre_eV": null, "lower_mark_eV": null, "upper_mark_eV": -0.9}, "As 4s": {"electrons_per_atom": 1.7, "centre_eV": -10.55, "lower_mark_eV": -11.7, "upper_mark_eV": -6.7}, "As 4p": {"electrons_per_atom": 4.4, "centre_eV": -2.28, "lower_mark_eV": -4.7, "upper_mark_eV": -0.9}}, "states_at_the_fermi_level_per_eV_per_atom": 0.26, "mean_states_per_eV_per_atom_in_ranges_from_the_fermi_level": {"−1.5 to 0 eV": 0.34, "−0.3 to 0 eV": 0.26, "0 to 0.3 eV": 0.28, "0 to 1.5 eV": 0.22}, "shares_at_the_fermi_level_percent": {"Ge 4p": 41, "As 4p": 35, "Ca 3d": 14, "Ge 4s": 6, "the rest": 3}, "states_at_the_fermi_level_per_eV_per_atom_of_its_element": {"Ca 3d": 0.11, "Ge 4s": 0.044, "Ge 4p": 0.32, "As 4s": 0.003, "As 4p": 0.28}}, "structure": {"origin_choice": 2, "cell": {"a": 4.153, "c": 8.45}, "sites": [["Ca", "2c", 0.25, 0.25, 0.1809], ["Ge", "2c", 0.25, 0.25, 0.545], ["As", "2c", 0.25, 0.25, 0.8236]], "relaxed_in": "r²SCAN", "starting_structure": "a calculated one from the Alexandria database"}, "ground_state": {"method": "r²SCAN", "program": "our DFT code", "energy_above_hull_meV_per_atom": 111, "magnetic_order": "none"}, "notes_on_the_results": {"notes": ["Part of Ge 4p lies far down, among the s bands, which pull its lower mark down to −9.0 eV, and can pull its centre too, which comes out at −3.25 eV, so neither is given as a value.", "Within 1.5 eV of the Fermi level the density of states, per eV and atom and averaged over about 0.1 eV, is highest (0.63) at the lower end of that range. Within 1.5 eV of the Fermi level it is lowest (0.17) at +1.45 eV."]}, "run_times": {"this_property": ["Our DFT code, r²SCAN single point with density of states, 2 runs (6 atoms, 405 k-points, 2,048-point k-mesh for the density of states): 19 s each on 4 vCPUs (AMD EPYC).", "Of these, the runs added for the analysis of the shells (methods run: r²SCAN) used 76 vCPU-seconds.", "Of these, the runs added for the analysis of the Fermi level (methods run: r²SCAN) used 76 vCPU-seconds.", "A calculation may also rest on runs that weren't added for it."]}}